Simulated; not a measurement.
{"formula": "Ca6Ag2Al", "space_group": "Fmmm", "property": "relaxed structure and formation energy", "method": {"name": "r²SCAN", "program": "dft", "known_error": "On alloys and other crystals with few anions or none in our tests, it missed measured formation enthalpies by 0.05 eV per atom and volumes by 1.5% on average. Its competing phases and elements may have used any of our builds. Put on one zero, their energies agreed within 0.13 meV per atom in nine of ten, but about one magnetic run in fifty ended in another state."}, "notes": ["A learned potential took the relaxation's first steps, and DFT finished it. No distortion of lower symmetry was looked for, except any that an order of spins or orbitals brings, so the crystal may be unstable against one.", "The hull is built from a list of measured and predicted phases of these elements, in the same method. Most of those were relaxed by a learned potential and then loosely by DFT, which in a few left the potential's cell as it was.", "In our tests the cohesive energies of 22 transition metals missed by 0.4 eV per atom on average, and a compound carries its elements' errors in proportion.", "The states at the Fermi level are averaged over about 0.1 eV.", "A label such as Ca1 counts that element's sites, in the structure's order.", "The formation energy is relative to fcc Ca, fcc Ag and fcc Al.", "Our list of phases has no other structure of this formula, so none was compared."], "values": {"formation_energy_eV_per_atom": -0.188, "energy_above_hull_meV_per_atom": 40, "cohesive_energy_eV_per_atom": 2.61, "band_gap_eV": 0.0, "states_at_fermi_level_per_eV_per_atom": 0.58, "unenhanced_sommerfeld_coefficient_mJ_per_K2_per_mol_of_atoms": 1.36, "density_g_per_cm3": 2.87, "volume_Å3_per_atom": 31.05, "magnetic_order": "none", "dimensions_of_bonding": 3, "is_polar": false, "nearest_neighbours_Å": {"Ca–Ag": 3.11, "Ca–Al": 3.22}, "neighbours": {"Ca1": "2 Ag at 3.11 Å, 2 Al at 3.22 Å and 9 Ca at 3.70 to 4.06 Å", "Ca2": "3 Ag (2 at 3.19 and 1 at 3.27 Å), 1 Al at 3.22 Å and 9 Ca at 3.56 to 4.09 Å", "Ag": "8 Ca (2 at 3.11, 4 at 3.19 and 2 at 3.27 Å)", "Al": "8 Ca at 3.22 Å"}, "shortest_distances_of_other_pairs_Å": {"Ag–Al": 3.63, "Ag–Ag": 3.94}, "lowest_mixture_of_other_formulas": [{"formula": "Ca5Ag3", "space_group": "I4/mcm", "share_of_atoms": 0.593, "formation_energy_eV_per_atom": -0.257, "structure_is_from": "the Materials Project"}, {"formula": "Ca8Al3", "space_group": "P-1", "share_of_atoms": 0.407, "formation_energy_eV_per_atom": -0.185, "structure_is_from": "the Materials Project"}], "energy_above_that_mixture_meV_per_atom": 40}, "structure": {"cell": {"a": 5.275, "b": 13.372, "c": 15.845}, "sites": [["Ca", "8h", 0, 0.3616, 0], ["Ca", "16m", 0, 0.1331, 0.169], ["Ag", "8i", 0, 0, 0.3424], ["Al", "4a", 0, 0, 0]], "relaxed_in": "r²SCAN", "before_relaxation": {"source": "a calculated one from the Alexandria database", "space_group": "Fmmm", "cell": {"a": 5.29, "b": 13.236, "c": 15.967}, "sites": [["Ca", "8h", 0, 0.3608, 0], ["Ca", "16m", 0, 0.1353, 0.1681], ["Ag", "8i", 0, 0, 0.3403], ["Al", "4a", 0, 0, 0]]}}, "notes_on_the_results": {"notes": ["No moments survive from a start with parallel spins. The first, coarse run had moments, which died in the relaxation."]}, "run_times": {"relaxation_and_ground_state": ["The learned potential PET-MAD, first guess at the structure, which DFT may not use (9 atoms): 10 s on 4 vCPUs (Intel Xeon).", "r²SCAN single point, 3 runs (9 atoms): from 13 s (160 k-points, light settings) to 29 s (45 k-points, spin-polarised) on 4 vCPUs (Intel Xeon), summing to 67 s.", "r²SCAN relaxation, 2 runs (9 atoms): 8 s (320 k-points, 3 steps) and 27 s (160 k-points, spin-polarised, 5 steps) on 16 vCPUs.", "r²SCAN single point with band energies (9 atoms, 192 k-points, bands at 186 k-points): 18 s on 16 vCPUs (Intel Xeon).", "Together these used 19 vCPU-minutes."]}}